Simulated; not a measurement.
{"formula": "ZrFePt2", "space_group": "P4/mmm", "property": "relaxed structure and formation energy", "method": {"name": "r²SCAN", "program": "our DFT code", "known_error": "On magnetic metals in our tests, it missed measured formation enthalpies by 0.08 eV per atom and volumes by 2% on average. Its competing phases and elements may have used any of our builds. Put on one zero, their energies agreed within 0.13 meV per atom in nine of ten, but about one magnetic run in fifty ended in another state."}, "notes": ["A learned potential took the relaxation's first steps, and DFT finished it. No distortion of lower symmetry was looked for, except any that an order of spins or orbitals brings, so the crystal may be unstable against one.", "The values with spin–orbit coupling rest on a further run, with no atom moved and the spins started along c. All the others leave it out. In our tests on six compounds, our DFT code and VASP differed by 0.01 eV per atom on average in the coupling's effect on the formation energy.", "The hull is built from a list of measured and predicted phases of these elements, in the same method. Most of those were relaxed by a learned potential and then loosely by DFT, which in a few left the potential's cell as it was.", "In our tests the cohesive energies of 22 transition metals missed by 0.4 eV per atom on average, and a compound carries its elements' errors in proportion.", "The states at the Fermi level are averaged over about 0.1 eV.", "The formation energy is relative to ω-Zr (lower in r²SCAN than its usual form), ferromagnetic bcc Fe and fcc Pt.", "Our list of phases has no other structure of this formula, so none was compared.", "r²SCAN puts the magnetic metals Cr, Fe and Co too low in energy beside many of their compounds, so one that has been made can seem unstable, most of all where that element is among its competing phases. In our tests, the formation energies of CoSb, Co₂P, Zr₂Co, HfCo₂, FeGe, FeSi and Cr₃Si lay about 0.1 to 0.2 eV per atom above measured ones, but those of Pt's alloys with Cr or Fe (CrPt₃, FePt, FePt₃ and Fe₃Pt) lay about as far below.", "r²SCAN can give a metal moments that are too large, or that the real one lacks, and can choose the wrong order."], "structure": {"cell": {"a": 3.97, "c": 3.977}, "sites": [["Zr", "1a", 0, 0, 0], ["Fe", "1c", 0.5, 0.5, 0], ["Pt", "2e", 0, 0.5, 0.5]], "relaxed_in": "r²SCAN", "before_relaxation": {"source": "a calculated one from the Alexandria database", "space_group": "P4/mmm", "cell": {"a": 3.967, "c": 4.015}, "sites": [["Zr", "1a", 0, 0, 0], ["Fe", "1c", 0.5, 0.5, 0], ["Pt", "2e", 0, 0.5, 0.5]]}}, "values": {"formation_energy_eV_per_atom": -0.772, "energy_above_hull_meV_per_atom": 95, "cohesive_energy_eV_per_atom": 6.2, "band_gap_eV": 0.0, "states_at_fermi_level_per_eV_per_atom": 0.37, "unenhanced_sommerfeld_coefficient_mJ_per_K2_per_mol_of_atoms": 0.88, "density_g_per_cm3": 14.23, "volume_Å3_per_atom": 15.67, "magnetic_order": "ferromagnetic", "kind_of_order_is_decided_in_this_method": true, "net_moment_μB_per_formula_unit": 2.06, "formation_energy_with_spin_orbit_eV_per_atom": -0.757, "band_gap_with_spin_orbit_eV": 0.0, "states_at_fermi_level_with_spin_orbit_per_eV_per_atom": 0.38, "dimensions_of_bonding": 3, "is_polar": false, "nearest_neighbours_Å": {"Pt–Pt": 2.81, "Zr–Fe": 2.81}, "neighbours": {"Zr": "4 Fe at 2.81 Å and 8 Pt at 2.81 Å [cuboctahedron]", "Fe": "4 Zr at 2.81 Å and 8 Pt at 2.81 Å [cuboctahedron]", "Pt": "4 Pt at 2.81 Å, 4 Zr at 2.81 Å and 4 Fe at 2.81 Å [cuboctahedron]"}, "shortest_distances_of_other_pairs_Å": {"Zr–Zr": 3.97, "Fe–Fe": 3.97}, "lowest_mixture_of_other_formulas": [{"formula": "Zr7Pt10", "space_group": "Cmce", "share_of_atoms": 0.435, "formation_energy_eV_per_atom": -1.187, "structure_is_from": "the Materials Project"}, {"formula": "ZrPt3", "space_group": "P6_3/mmc", "share_of_atoms": 0.284, "formation_energy_eV_per_atom": -1.119, "structure_is_from": "the Materials Project"}, {"formula": "Fe8Pt", "space_group": "R-3", "share_of_atoms": 0.281, "formation_energy_eV_per_atom": -0.118, "structure_is_from": "our own calculations"}], "energy_above_that_mixture_meV_per_atom": 95}, "run_times": {"relaxation_and_ground_state": ["The learned potential PET-OMat, first guess at the structure, which DFT may not use (4 atoms): 9 s on 4 vCPUs (Intel Xeon).", "Our DFT code, r²SCAN single point, 2 runs (4 atoms, spin-polarised): 9 s (128 k-points) and 9 s (490 k-points, light settings) on 4 vCPUs (AMD EPYC).", "Our DFT code, r²SCAN relaxation (4 atoms, 588 k-points, spin-polarised, 6 steps): 17 s on 4 vCPUs (AMD EPYC).", "Our DFT code, r²SCAN relaxation, 5 runs (spin-polarised): from 11 s (8 atoms, 294 k-points, 5 steps) to 24 s (16 atoms, 196 k-points, 5 steps) on 16 vCPUs (AMD EPYC), summing to 80 s.", "Our DFT code, r²SCAN single point, 12 runs: from 6 s (4 atoms, 490 k-points, light settings) to 27 s (8 atoms, 810 k-points, spin-polarised) on 4 vCPUs (AMD EPYC), summing to 2.2 min.", "Our DFT code, r²SCAN single point, 2 runs (16 atoms, spin-polarised): 13 s (196 k-points, light settings) and 22 s (392 k-points) on 16 vCPUs (AMD EPYC).", "Our DFT code, r²SCAN single point with band energies (4 atoms, 3,380 k-points, bands at 307 k-points, spin-polarised): 13 s on 16 vCPUs (AMD EPYC).", "Our DFT code, r²SCAN single point with density of states (4 atoms, 2,000 k-points, spin-polarised): 16 s on 4 vCPUs (AMD EPYC).", "Our DFT code, r²SCAN+SOC single point with density of states (4 atoms, 2,000 k-points): 23 s on 16 vCPUs (AMD EPYC).", "Together these used 53 vCPU-minutes."]}}